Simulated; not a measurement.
{"formula": "BiMnO3", "space_group": "C2/c", "property": "spontaneous polarisation and its reversal", "method": {"name": "the symmetry of the structure as r²SCAN+U (U = 1.7 eV on Mn) relaxed it, within 0.03 Å", "program": "dft", "known_error": "A shallow polar well can be lost in this method, as that of SbSI, a real ferroelectric, was in our tests."}, "notes": ["The values leave out spin–orbit coupling.", "The remaining notes are on the crystal's structure and ground state.", "In our tests on oxides, the gap in r²SCAN with a U missed measured ones by 0.5 eV on average, and was about as often too wide as too narrow.", "r²SCAN+U can choose the wrong magnetic order, or give one to a crystal that really has none."], "values": {"spontaneous_polarisation_μC_per_cm2": 0}, "measured": ["Measured on BiMnO3 (phase not stated): spontaneous polarisation 0.25 μC/cm² (ceramic, 220 K, bulk pellet, P-E hysteresis loop).", "Measured on BiMnO3 (phase not stated): spontaneous polarisation 0.12 μC/cm² (polycrystal, 87 K, P-E hysteresis loop)."], "structure": {"cell": {"a": 9.583, "b": 5.634, "c": 9.891, "beta": 110.74}, "sites": [["Bi", "8f", 0.1366, 0.2161, 0.6261], ["Mn", "4c", 0.25, 0.25, 0], ["Mn", "4e", 0, 0.2133, 0.25], ["O", "8f", 0.0981, 0.1732, 0.0812], ["O", "8f", 0.147, 0.0453, 0.8358], ["O", "8f", 0.1465, 0.4325, 0.3684]], "relaxed_in": "r²SCAN+U (U = 1.7 eV on Mn)", "starting_structure": "a calculated one from the Materials Project"}, "ground_state": {"method": "r²SCAN+U", "program": "dft", "energy_above_hull_meV_per_atom": 23, "magnetic_order": "ferromagnetic"}, "notes_on_the_results": {"notes": ["The polar starting structure relaxes into one that isn't polar, and so has nothing to reverse.", "The remaining notes are on the crystal's structure and ground state.", "The crystal's relaxation began in space group Cc with 20 atoms in the primitive cell, and ended within 0.03 Å of the higher symmetry of space group C2/c."]}}